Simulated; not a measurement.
{"what": "Modifying a surface, as before an etch: OH replaced by Br, on a rearranged form of amorphous Al₂O₃ with OH", "coverage": "6 exchanges in the cell, which is 5.4 per nm²", "series": "The coverage changes, through 1, 2, 4 and 6 in the cell.", "method": "Plane-wave PAW DFT in our DFT code, with a smooth cutoff centred on 570 eV, a Γ-centred 2×2 mesh, a dipole correction, and Gaussian smearing of 0.02 eV, extrapolated to zero. Slabs and gases were relaxed in r²SCAN+rVV10. RPBE, rev-vdW-DF2 and HSE06 are single points on the r²SCAN+rVV10 structures and lattice, and of those only rev-vdW-DF2 has dispersion. The cell keeps the untreated lattice, so a modified layer can be strained. Energies have no zero-point, thermal or spin–orbit terms, and none is a barrier. Each slab's energy had a search for lower electronic states, spin-polarised ones included (a lighter one in HSE06). Each gas is the lowest of a few shapes, in each functional's own lowest spin, which needn't be the measured ground state.", "starting_surface": "Al₃₆H₁₄O₆₁, over 110.9 Å². The slab was cut from a glass that the learned potential PET-MAD-S 1.6 quenched from the melt, and that r²SCAN+rVV10 relaxed to zero stress. Its lower part is held, and carries three split water molecules. That potential placed the water, and annealed the slab, and r²SCAN+rVV10 then chose among several forms. This is one patch of 1.1 nm² of one glass, whose sites differ from each other and from other patches'. All that, and any count in its name, describes the surface as it was first made. A further search with nothing added, on learned potentials and then in DFT, found a rearranged form, which is the start here. Its energy against the first, in eV a cell, is -0.96 in r²SCAN+rVV10, -0.97 in RPBE and -1.06 in rev-vdW-DF2. Back bonds broken: 7 Al–O. New ones: 8 Al–O. It has 2 fewer OH and 1 more H₂O. Some H has gone into the slab, down to 3.5 Å under the first form's top cation. Atoms other than H, N, O, S and halogens that lie over 1.2 Å from the first places that they best match: 1 Al (up to 1.3 Å). A real surface needn't have this form.", "search": "Basin hopping with short anneals, on the learned potentials PET-MAD-XS and PET-MAD-S (1.6), which have no spin, tried 6,169 structures, with the added atoms on the surface, in its bonds and beneath it. From the lowest, 200 more were tried on another learned potential. The lowest from a search that began on the surface as it was first made was a start and a candidate too. The lowest structures with other added elements were also tried here, first on a learned potential. The surface's own atoms could move, but none was added or lost beyond the exchange, which fixes only the net composition. A structure didn't count if a molecule had come off (but for a hydride that hydrogen bonds hold), if two like added atoms had bonded, if one lay among the held atoms, or if it stood over 6 Å above the starting top. DFT calculated 21 of them and relaxed 8, with PET-MAD-S choosing the optimiser's steps. The lowest in this cell needn't be the real surface's form, nor one that it can reach.", "known_errors": "This surface's values haven't been checked against measurements. On elemental metals, r²SCAN+rVV10 overbound 14 measured adatoms by a mean 12% of their bonds (0.41 eV), and RPBE erred by 5%. Against nine measured enthalpies of reactions among main-group gases, the bare electronic energies were off by a mean 2% (0.16 eV) in r²SCAN+rVV10, 8% in RPBE, 5% in rev-vdW-DF2 and 2% in HSE06. Against four of tungsten's fluorides, which also lack spin–orbit coupling, r²SCAN+rVV10 overbound by a mean 7% (0.9 eV). Removal energies haven't been checked against measurements, and aren't etch rates. They can jump by several eV between coverages, with how well the hole heals. Of about 1,600 whose remaining atoms another calculation also reached, a fifth were over 10% lower with the rest in its lowest known form. RPBE's removal energies can be far below the others'. In one test each on Si, TiN and HfO₂, relaxing the slabs in RPBE at its own volume raised them by 1, 5 and 19% (up to 0.65 eV), which closed under a fifth of that difference. A second search, twice as hard and from another seed, ended over 0.05 eV a cell above or below the first in 3 of 78 plain overlayers, and in 33 of 76 rebuilt layers. Those 33 differed by a median 3% of the mean reaction energy (0.04 eV), and four by over 10%. On the same structures and one k-point, VASP differed from our DFT code by a mean 0.7% in both 173 reaction energies (0.01 eV) and 100 removal energies (0.03 eV). Lower structures can still have been missed. A rebuilt layer's shift of levels depends on the structure that its search ended in, which all the methods share. In 76 such layers a second search moved it by a mean 22% (0.24 eV) in r²SCAN+rVV10, and by up to 2 eV, with a change of sign. It moved 78 plain overlayers' shifts by a mean 4%, and seven of those by 0.05 to 0.5 eV.", "lowest_structure_in_r²SCAN+rVV10": "Back bonds broken in the cell, besides those of the atoms that were exchanged: 5. Added atoms that lie beneath a neighbour: 0. Atoms other than H, N, O, S and halogens that lie over 1.2 Å from the starting places that they best match: 2 Al (up to 1.3 Å). New bonds among the surface's own atoms: 7 Al–O. These changes count from the rearranged start. Of the back bonds of the surface as it was first made it breaks fewer (2), so some may only undo that rearrangement. New bonds to the starting surface's terminal groups aren't counted, though those can take part. The starting surface had 1 H₂O more.", "reaction_energies_eV (negative is downhill)": [{"reaction": "OH(surface) + HBr(g) → Br(surface) + H₂O(g)", "mean_from_the_starting_surface": {"r²SCAN+rVV10": 0.06, "RPBE": 0.02, "rev-vdW-DF2": 0.08, "HSE06": 0.01}, "methods_on_its_sign": "too near zero to tell", "mean_from_4_to_6_in_the_cell": {"r²SCAN+rVV10": 0.48, "RPBE": 0.31, "rev-vdW-DF2": 0.4, "HSE06": 0.45}}, {"reaction": "OH(surface) + 1/2 Br₂(g) → Br(surface) + 1/2 O₂(g) + 1/2 H₂(g)", "mean_from_the_starting_surface": {"r²SCAN+rVV10": 2.02, "RPBE": 1.91, "rev-vdW-DF2": 2.06, "HSE06": 2.08}, "methods_on_its_sign": "they agree"}], "taking_off_an_atom": {"about": "The energy to take one atom of the surface into the gas, alone or with ligands from within 5 Å. PET-MAD-S ranked up to 12 unlike atoms that have enough within that reach, mostly with only their own and the nearest others, and DFT relaxed what the easiest of those left behind. That had no further search, so each value is an upper bound on its reaction's energy in this cell. A lone atom was taken from a modified site. Bonds and moves are net changes, since a like atom can drop into the hole. Only these products were tried.", "from_this_surface": [{"leaves_as": "AlBr₃(g)", "its_unpaired_electrons_in_r²SCAN+rVV10": 0, "energy_eV": {"r²SCAN+rVV10": 5.16, "RPBE": 3.08, "rev-vdW-DF2": 4.68, "HSE06": 4.14}, "methods_on_the_sign": "they agree", "bonds_cut": {"Al–O": 2, "Al–Br": 1}, "net_bonds_gained_by_the_rest": {"Al–O": -1}, "its_ligands": "It had 2 of its 3 ligands, and took 1 from other atoms.", "atoms_tried": 8, "largest_move_of_the_rest_Å": 1.21}]}, "the_modified_layer": {"about": "All in r²SCAN+rVV10, as means over each group. For the surface's own atoms, two numbers are the values before and after the modification. Bonds are judged by distance. A back bond joins two of the starting surface's atoms, other than H and terminal groups, and counts as broken once it's 25% longer or another atom has gone into it. ICOHP (more negative for a stronger covalent bond, and not a bond energy) and the bond order ICOBI come from our DFT code's own, still provisional projection, and compare only between bonds of the same elements. Bader's charges are left out where their basins are in doubt. Löwdin's depend on the projection, and show only trends.", "added_atoms": [{"atoms": "6 Br, bonded to 1 Al", "height_over_those_Å": 1.61, "Bader_charge_e": -0.79, "Löwdin_charge_e": -0.21, "Br–Al": {"length_Å": 2.288, "range_Å": [2.24, 2.35], "ICOHP_eV": -6.64, "ICOBI": 0.87}}], "lowest_and_highest_added_atom_over_the_starting_top_Å": [-1.78, 0.49], "mean_distance_to_the_nearest_like_added_atom_Å": {"Br": 3.79}, "the_surface's_atoms": [{"atoms": "4 Al, bonded to 1 Br of the added atoms", "rise_Å": 0.27, "Bader_charge_e": [2.59, 2.54], "change_of_Löwdin_charge_e": -0.18, "back_bonds_an_atom": {"before": 4.2, "kept": 3.2, "broken": 0.2, "lost_in_the_exchange": 0.8}, "kept_back_bonds": {"to": "O", "length_Å": [1.841, 1.821], "ICOHP_eV": [-5.41, -5.31], "ICOBI": [0.503, 0.501]}}, {"atoms": "1 Al, bonded to 2 Br of the added atoms", "rise_Å": 0.9, "Bader_charge_e": [2.57, 2.49], "change_of_Löwdin_charge_e": -0.32, "back_bonds_an_atom": {"before": 3.0, "kept": 2.0, "broken": 1.0}, "kept_back_bonds": {"to": "O", "length_Å": [1.834, 1.8], "ICOHP_eV": [-5.53, -5.41], "ICOBI": [0.527, 0.527]}}], "broken_back_bonds_in_the_cell": 5}, "levels_eV": {"about": "The edges are the highest filled and lowest empty levels on the mesh, from the vacuum over the top face. The whole slab's are often states of its untreated back, so the upper half's take only levels with a third or more of their weight above about the starting slab's middle, and can jump by 1 eV or more as a level crosses that share. They are a thin slab's, which may be surface states, and aren't the bulk's ionisation energy or electron affinity.", "edges": {"r²SCAN+rVV10": {"before": {"whole_slab": [-5.89, -1.68], "upper_half": [-5.89, -1.68]}, "after": {"whole_slab": [-7.38, -4.19], "upper_half": [-7.38, -3.68]}}, "HSE06": {"before": {"whole_slab": [-6.72, -1.47], "upper_half": [-6.72, -1.47]}, "after": {"whole_slab": [-7.91, -3.98], "upper_half": [-7.91, -3.27]}}}, "rise_of_the_vacuum_level_over_the_held_atoms'_potential": {"r²SCAN+rVV10": 2.76, "RPBE": 2.66, "rev-vdW-DF2": 2.59, "HSE06": 2.78}}, "other_structures": {"others_that_r²SCAN+rVV10_relaxed_to_within_0.01_to_0.2_eV_a_cell": 1, "some_with_other_sites_or_bonds (which needn't be the next lowest)": [{"r²SCAN+rVV10_energy_above_this_one_eV_a_cell": 1.74, "added_atoms": "3 Br bonded to 2 Al; 2 Br bonded to 1 Al; 1 Br bonded to 1 H. Broken bonds of the surface's own: 0. New ones: 1."}]}, "structure": {"about": "Relaxed in r²SCAN+rVV10, in Cartesian Å, and without its 65 deepest atoms.", "cell": [[10.363, 0.0, 0.0], [-0.074, 10.699, 0.0], [0.0, 0.0, 31.0]], "added": ["Br 9.99 2.92 14.17", "Br 6.33 10.46 14.16", "Br 6.85 5.82 14.01", "Br 9.72 10.33 12.52", "Br 2.77 3.35 12.15", "Br 3.53 9.82 11.90"], "others": ["H 9.33 6.79 12.77", "Al 7.50 0.09 12.24", "Al 9.24 2.69 12.08", "O 8.98 6.74 11.88", "Al 7.43 5.72 11.79", "H 0.68 8.53 11.76", "O 7.69 1.78 11.74", "O 8.45 4.17 11.44", "O 1.04 7.81 11.20", "O 6.03 4.61 11.11", "O 6.42 7.06 10.84", "O 6.60 9.98 10.82", "O 3.46 6.41 10.75", "Al 6.90 3.13 10.75", "Al 2.75 8.03 10.72", "O 10.25 2.57 10.59", "O 0.60 5.22 10.39", "O 5.37 2.03 10.37", "Al 9.99 6.83 10.35", "Al 5.16 5.90 10.30", "Al 3.67 2.53 10.19", "Al 2.34 5.10 10.04", "Al 7.07 8.42 9.97", "O 8.80 8.56 9.91", "Al 5.79 0.45 9.83", "Al 9.47 4.21 9.79", "Al 0.64 1.33 9.64", "O 0.89 10.28 9.55", "O 8.69 5.89 9.45", "O 2.47 1.45 9.41", "O 3.64 4.01 9.32", "O 7.89 3.14 9.25", "O 2.79 8.57 8.99", "Al 10.07 9.15 8.93"]}, "run_times": ["r²SCAN+rVV10 relaxation of the starting surface in our DFT code, with other functionals' single points, 2 runs (111 atoms): 386 to 789 s each on 16 vCPUs (AMD EPYC, Intel Xeon).", "r²SCAN+rVV10 relaxations of a gas in our DFT code, with other functionals' single points, 6 runs (2 to 4 atoms): 29 to 800 s each on 8 vCPUs (AMD EPYC).", "r²SCAN+rVV10 relaxations with the treatment undone, in our DFT code (111 atoms): 640 s on 16 vCPUs (Intel Xeon).", "HSE06 single points in our DFT code, from r²SCAN+rVV10's states, 2 runs (105 to 111 atoms): 566 to 1,726 s each on 32 vCPUs (AMD EPYC 9755, Intel Xeon).", "basin hopping on the learned potentials PET-MAD-XS and PET-MAD-S (1.6), 2 runs (105 atoms): 1,729 to 1,782 s each on 16 vCPUs (AMD EPYC).", "random changes to structures, with no calculation: 7 s on 4 vCPUs (Intel Xeon).", "relaxations with a learned potential, and not DFT, 2 runs (105 atoms): 2 to 27 s each on one shared H100.", "r²SCAN+rVV10 relaxations of a coverage's candidates in our DFT code, with other functionals' single points (105 atoms): 1,283 s on 16 vCPUs (AMD EPYC).", "r²SCAN+rVV10 relaxations of the surfaces that products leave behind, in our DFT code, with other functionals' single points (101 atoms): 969 s on 16 vCPUs (Intel Xeon)."]}